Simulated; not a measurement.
{"formula": "La4Cu6MnS10", "space_group": "P-1", "property": "relaxed structure and ground state", "method": {"name": "optB88-vdW", "program": "VASP 6.6.1", "in_general": "The crystal is relaxed with density functional theory in VASP, a plane-wave PAW code, using optB88-vdW, a nonlocal van der Waals functional, with spin. DFT starts from a learned potential's guess (PET-MAD or PET-OMat) where that lies near the starting structure, and from the starting structure too where the guess goes far. A few collinear magnetic orders are tried wherever a moment survives, and the relaxation keeps the starting symmetry unless such an order lowers it. All this is at 0 K, for perfectly ordered crystals, without zero-point energy, spin–orbit coupling or a Hubbard U. VASP gives the energies, forces and stresses, and our own optimiser moves the atoms and the cell, with the stress corrected for the finite cutoff.", "caveats": ["This functional's exchange is a GGA's, which makes a magnetic insulator's gap far too narrow, or closes it. In our test rev-vdW-DF2 gave NiCl₂ 1.0 eV, where HSE06 gave 4.2."]}, "notes": ["This functional's exchange is a GGA's, which makes a magnetic insulator's gap far too narrow, or closes it. In our test rev-vdW-DF2 gave NiCl₂ 1.0 eV, where HSE06 gave 4.2."], "caution": "Some of these results are doubtful; see the notes after them.", "values": {"volume_Å3_per_atom": 19.49, "density_g_per_cm3": 5.32, "formation_energy_eV_per_atom": -1.307, "band_gap_eV": 1.02, "least_direct_gap_eV": 1.32, "magnetic_order": "ferromagnetic", "net_spin_moment_μB_per_formula_unit": 5.0, "largest_atomic_spin_moment_μB": 4.16}, "structure": {"cell": {"a": 6.591, "b": 7.335, "c": 8.852, "alpha": 83.42, "beta": 74.4, "gamma": 89.82}, "sites": [["La", "2i", 0.2237, 0.4271, 0.6731], ["La", "2i", 0.4406, 0.089, 0.2534], ["Cu", "2i", 0.0576, 0.838, 0.5491], ["Cu", "2i", 0.1725, 0.4066, 0.0737], ["Cu", "2i", 0.2772, 0.7077, 0.1529], ["Mn", "1a", 0, 0, 0], ["S", "2i", 0.0256, 0.9153, 0.2807], ["S", "2i", 0.1831, 0.4081, 0.3343], ["S", "2i", 0.1818, 0.6933, 0.9147], ["S", "2i", 0.3689, 0.2018, 0.9267], ["S", "2i", 0.4135, 0.7706, 0.4982]], "relaxed_in": "optB88-vdW", "starting_structure": "a measured one from the Crystallography Open Database", "before_relaxation": {"space_group": "P-1", "cell": {"a": 6.608, "b": 7.325, "c": 8.784, "alpha": 83.46, "beta": 74.4, "gamma": 90}, "sites": [["La", "2i", 0.2226, 0.4264, 0.6741], ["La", "2i", 0.4391, 0.0902, 0.2543], ["Cu", "2i", 0.0617, 0.8378, 0.5549], ["Cu", "2i", 0.1653, 0.4006, 0.0739], ["Cu", "2i", 0.2822, 0.6996, 0.1607], ["Mn", "1a", 0, 0, 0], ["S", "2i", 0.028, 0.9134, 0.2838], ["S", "2i", 0.182, 0.4085, 0.3344], ["S", "2i", 0.1878, 0.6903, 0.9166], ["S", "2i", 0.3669, 0.199, 0.9267], ["S", "2i", 0.4161, 0.7692, 0.4976]]}}, "measured": ["Measured at an unlisted temperature: a = 6.608 Å, b = 7.325 Å, c = 8.784 Å, α = 83.46°, β = 74.40° and γ = 90.00° (Ijjaali et al., Journal of Solid State Chemistry 172, 127, 2003; COD 1531571). The relaxed volume is 0.7% larger. In the measured cell, the relaxed fractional coordinates put every atom within 0.10 Å of its measured place."], "notes_on_the_results": {"notes": ["Relaxed La₄Cu₆MnS₁₀: space group P-1, 21 atoms in the primitive cell, 19.49 Å³ per atom, 5.32 g/cm³", "Neighbours: La1 has 7 S at 2.90 to 3.10 Å and 4 Cu at 3.28 to 3.46 Å [1 more S at 3.91 Å]. La2 has 7 S at 2.89 to 3.07 Å and 4 Cu at 3.30 to 3.46 Å. Cu1 has 4 S at 2.33 to 2.45 Å, 1 Cu at 2.62 Å and 3 La (1 at 3.35, 1 at 3.37 and 1 at 3.46 Å) [CuS₄ tetrahedron, angles 101 to 116°]. Cu2 has 4 S at 2.27 to 2.42 Å, 1 Cu at 2.54 Å, 3 La (1 at 3.28, 1 at 3.42 and 1 at 3.46 Å) and 1 Mn at 3.39 Å [CuS₄ tetrahedron, angles 98 to 119°; 1 more Cu at 3.15 Å]. Cu3 has 4 S at 2.32 to 2.54 Å, 1 Cu at 2.54 Å, 1 Mn at 3.23 Å and 2 La at 3.30 and 3.34 Å [CuS₄ tetrahedron, angles 102 to 119°]. Mn has 6 S (2 at 2.54, 2 at 2.64 and 2 at 2.73 Å) [MnS₆ octahedron, angles 85 to 95°]. S1 has 3 Cu (1 at 2.39, 1 at 2.44 and 1 at 2.45 Å), 1 Mn at 2.54 Å and 2 La at 2.93 and 2.96 Å. S2 has 3 Cu (1 at 2.33, 1 at 2.36 and 1 at 2.54 Å) and 3 La (1 at 2.93, 1 at 2.95 and 1 at 3.10 Å). S3 has 3 Cu (1 at 2.37, 1 at 2.38 and 1 at 2.42 Å), 1 Mn at 2.64 Å and 2 La at 2.91 and 3.02 Å. S4 has 2 Cu at 2.27 and 2.32 Å (111° apart), 1 Mn at 2.73 Å and 3 La (1 at 2.89, 1 at 3.00 and 1 at 3.07 Å). S5 has 1 Cu at 2.33 Å and 4 La at 2.90 to 2.97 Å. The shortest La–Mn distance is 3.86 Å.", "Formation energy: −1.307 eV per atom, from double hcp La (space group P6_3/mmc), fcc Cu (space group Fm-3m), antiferromagnetic γ-Mn (space group I4/mmm, not its usual form) and orthorhombic S₈ (space group Fddd).", "Magnetism: undecided, since the lowest states are too close to rank with confidence. One has opposed spins and no net moment, and the results here are for another, which is ferromagnetic, with a net moment of 5.00 μB per formula unit (μ₀M = 0.142 T). The moments within atomic spheres, whose radii are about 0.4 of each atom's shortest bond and so grow with it, are Mn 4.16, S1 0.03, S3 0.03 μB.", "No state is clearly lower than this one, of those found from eight collinear starts. On the structure relaxed from parallel spins, rougher runs with fewer k-points give the states these energies in meV per Mn, by the share of Mn–Mn pairs that are opposed: all at 6.59 Å, all at 7.34 Å and all at 8.85 Å, −15.8; none at 6.59 Å, all at 7.34 Å and all at 8.85 Å, −14.5; all at 6.59 Å, none at 7.34 Å and all at 8.85 Å, −13.9; none at 6.59 Å, none at 7.34 Å and all at 8.85 Å, −11.4; parallel, 0. With the full k-points, and relaxed only where that promised a gain, the best other state lies 8.6 meV per Mn lower. That is within these runs' error, and here parallel spins are shown. The gap depends on the order: in optB88-vdW and on the same k-points, the other state, with opposed spins and no net moment, has a gap that is 0.29 eV wider. The list leaves out further states, from −6.6 up.", "The rougher runs and the final ones disagree by far more than their k-points explain, so they probably reached different fillings of the orbitals. So the differences from parallel spins in the list aren't couplings of the spins and aren't counted as such, and the order is in doubt.", "Band gap (optB88-vdW): 1.02 eV, from the top of the valence bands at the zone-boundary point k = (0, 0, 0.5) in the majority spin to the bottom of the conduction bands at the zone-boundary point k = (0.5, 0, 0.5) in the other. The least direct gap within one spin is 1.32 eV, at Γ. Here k is in the reciprocal axes of the conventional cell."], "on_the_method": {"caveats": ["The rougher runs and the final ones disagree by far more than their k-points explain, so they probably reached different fillings of the orbitals. So the differences from parallel spins in the list aren't couplings of the spins and aren't counted as such, and the order is in doubt."]}}, "run_times": {"this_calculation": ["The learned potential PET-OMat, first guess at the structure, which DFT may not use (21 atoms): 13 s on 4 vCPUs (AMD EPYC).", "VASP, optB88-vdW single point, 19 runs (spin-polarised): from 2.0 min (21 atoms, 12 k-points, light settings) to 94 min (42 atoms, 36 k-points) on 32 vCPUs, summing to 4.4 h.", "The learned potential PET-OMat, finite-difference Hessian to precondition DFT's relaxation (21 atoms): 11 s on 4 vCPUs (Intel Xeon).", "VASP, optB88-vdW relaxation (21 atoms, 12 k-points, spin-polarised, 5 steps): 12 min on 32 vCPUs (Intel Xeon).", "VASP, optB88-vdW single point with band energies (21 atoms, 48 k-points, bands at 149 k-points, spin-polarised): 38 min on 32 vCPUs (AMD EPYC).", "Together these used 168 vCPU-hours."]}}